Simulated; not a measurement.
{"formula": "ScInTe3", "space_group": "Cmc2_1", "property": "Seebeck coefficient against doping and temperature", "of": {"carriers": "electrons"}, "method": {"name": "Boltzmann equation at a constant relaxation time, on HSE06's bands with spin–orbit coupling, as our own script fitted them to its levels and r²SCAN's", "program": "The DFT code and BoltzTraP2 26.3.1", "known_error": "In our tests on 16 doped crystals with gaps under 1 eV in r²SCAN, it missed 66 measured coefficients by 20 μV/K in the median, and nine in ten by under 70. Our checks add no k-points between the lines that a note describes, so a value can occasionally be off by several times what they show, above all where many bands cross near an edge, as in a supercell."}, "notes": ["Each mass is that of one parabolic band with as many electrons and the same conductivity or Seebeck coefficient. Those are of the electrons alone, and count the undoped crystal's own among them.", "While one sign of carrier conducts, the coefficient depends on how the relaxation time changes with energy, and not on its length. The second set of values has scattering in proportion to the density of states, which in doped crystals missed measurements by more, nearly always falling short, and sometimes had the wrong sign.", "The highest power factor is sought among the dopings of 10¹⁷ to 10²¹ per cm³ that give the coefficient the carriers' own sign, and leave the Fermi level within 0.5 eV of the gap.", "Doping only moves the Fermi level in the static crystal's bands, which is crude at 10²¹ per cm³. Phonon drag and polarons are left out, and whether the crystal can be so doped or so heated isn't calculated.", "The remaining notes are on the crystal's structure and ground state.", "Without spin–orbit coupling, a narrow gap in r²SCAN+rVV10 of a compound of Sb, Te, Hg or Tl can be too wide as well as too narrow.", "With spin–orbit coupling a gap in r²SCAN+rVV10 is usually too narrow, so it needn't be nearer the real one than the gap without."], "caution": "Some of these results are doubtful; see the notes after them.", "structure": {"cell": {"a": 4.281, "b": 21.829, "c": 7.065}, "sites": [["Sc", "4a", 0, 0.1675, 0], ["In", "4a", 0, 0.3809, 0.0804], ["Te", "4a", 0, 0.0582, 0.7542], ["Te", "4a", 0, 0.2683, 0.2816], ["Te", "4a", 0, 0.3964, 0.695]], "relaxed_in": "r²SCAN+rVV10", "starting_structure": "a calculated one from the Alexandria database"}, "values": {"net_doping_per_cm3": [1e+18, 1e+19, 1e+20, 1e+21], "seebeck_coefficient_microvolt_per_K": {"300 K": [-544, -346, -149, -31], "600 K": [-610, -412, -216, -59], "900 K": [-483, -453, -259, -85]}, "seebeck_coefficient_with_scattering_by_density_of_states_microvolt_per_K": {"300 K": [-533, -334, -135, -13], "600 K": [-582, -386, -187, -25], "900 K": [-141, -409, -221, -41]}, "seebeck_coefficient_by_axis_microvolt_per_K": {"a": {"300 K": [-544, -346, -149, -44], "600 K": [-619, -422, -228, -79], "900 K": [-414, -470, -279, -108]}, "b": {"300 K": [null, null, null, null], "600 K": [null, null, null, null], "900 K": [637, null, null, null]}, "c": {"300 K": [-544, -346, -149, -26], "600 K": [-608, -409, -213, -51], "900 K": [-567, -448, -252, -75]}}, "conductivity_over_relaxation_time_1e18_per_ohm_m_s": {"300 K": [0.057, 0.57, 5.7, 43], "600 K": [0.054, 0.54, 5.3, 41], "900 K": [0.063, 0.49, 4.8, 38]}, "conductivity_over_relaxation_time_by_axis_1e18_per_ohm_m_s": {"a": {"300 K": [0.037, 0.37, 3.7, 36], "600 K": [0.036, 0.36, 3.6, 35], "900 K": [0.049, 0.35, 3.5, 33]}, "b": {"300 K": [null, null, null, null], "600 K": [null, null, null, null], "900 K": [0.0072, null, null, null]}, "c": {"300 K": [0.13, 1.3, 13, 93], "600 K": [0.13, 1.3, 12, 88], "900 K": [0.13, 1.1, 11, 79]}}, "undoped_seebeck_coefficient_microvolt_per_K": {"600 K": -12, "900 K": -20}, "undoped_seebeck_coefficient_with_scattering_by_density_of_states_microvolt_per_K": {"600 K": 547, "900 K": 333}, "undoped_seebeck_coefficient_by_axis_microvolt_per_K": {"a": {"600 K": 239, "900 K": 135}, "b": {"600 K": 830, "900 K": 599}, "c": {"600 K": -485, "900 K": -309}}, "undoped_conductivity_over_relaxation_time_1e18_per_ohm_m_s": {"600 K": 0.0015, "900 K": 0.041}, "undoped_conductivity_over_relaxation_time_by_axis_1e18_per_ohm_m_s": {"a": {"600 K": 0.0014, "900 K": 0.039}, "b": {"600 K": 0.0008, "900 K": 0.02}, "c": {"600 K": 0.0022, "900 K": 0.063}}, "undoped_carriers_of_each_sign_per_cm3": {"600 K": 1.3e+16, "900 K": 4e+17}, "fermi_level_above_the_conduction_band_bottom_eV": {"300 K": [-0.11, -0.05, 0.03, 0.25], "600 K": [-0.26, -0.14, -0.01, 0.24], "900 K": [-0.42, -0.25, -0.06, 0.22]}, "conductivity_mass_in_electron_masses": {"300 K": [0.49, 0.49, 0.49, 0.66], "600 K": [0.52, 0.52, 0.53, 0.69], "900 K": [0.57, 0.57, 0.59, 0.75]}, "seebeck_mass_in_electron_masses": {"300 K": [1.5, 1.5, 1.3, 1.0], "600 K": [1.2, 1.2, 1.2, 1.0], "900 K": [1.1, 1.1, 1.1, 0.99]}, "highest_power_factor_over_relaxation_time_1e10_W_per_m_K2_s": {"300 K": 13, "600 K": 27, "900 K": 39}, "doping_at_that_power_factor_per_cm3": {"300 K": 8e+19, "600 K": 2e+20, "900 K": 3e+20}, "seebeck_coefficient_at_that_power_factor_microvolt_per_K": {"300 K": -168, "600 K": -164, "900 K": -168}, "gap_of_these_bands_eV": 0.86}, "ground_state": {"method": "r²SCAN+rVV10", "program": "dft", "energy_above_hull_meV_per_atom": 18, "magnetic_order": "none"}, "notes_on_the_results": {"notes": ["The bands are r²SCAN's, corrected by a fit to HSE06's own levels at 42 k-points. Near the edges the fit misses a point that is left out of it by about 2 meV, on average.", "The bands have a gap of 0.86 eV, against a gap of 0.50 eV in r²SCAN with spin–orbit coupling.", "Within 0.3 eV of their bottom, the conduction bands have minima at the zone-boundary point k = (0.5, 0.5, 0.5) (one valley, shared by 2 bands) and at Γ (one valley, 0.12 eV higher). Here k is in the reciprocal axes of the conventional cell. Valleys with a barrier of under 15 meV between them count as one. Where two bands cross, the interpolation can make the crossing look like a valley.", "The sums count the calculated bands' states within 1.2 eV of the band edges, with BoltzTraP2's limit on the Fermi function's argument (fd._FD_XMAX) set to 60. For the second set, our script finds the mean squared velocity at each energy in bins of 0.005 meV, on up to eight randomly shifted k-meshes.", "BoltzTraP2 interpolated the bands from 729 k-points that symmetry leaves distinct, and misses further points near the edges by about 1 meV. The crystal's lattice planes lie up to 10.9 Å apart, so each k-point near a band edge was put on a line of 16 across the zone, at right angles to those planes. As a check, the sums were repeated with lines of half as many, and with a Fourier series that is smoother from one line to the next, each time with other random shifts. That changes the given tables of Seebeck coefficients and conductivities by 5% or less, with a coefficient's size taken as at least 86 μV/K and at most 500. Any that it changes by over 5%, or doesn't give, is null, as is an axis's coefficient wherever its conductivity is. So is any mass or power factor that rests on one, or itself changes by over 10%, or whose best doping isn't settled. The values along an axis are null wherever it conducts under 2% as well as the best, since the fit's errors of a few meV can exceed the bands' own dispersion along it.", "The undoped crystal's own electrons and holes change the coefficient by 10 μV/K or more up to 10¹⁸ per cm³ at 900 K, and the second set's often at heavier doping and lower temperature too. Those values hang on the gap, and on giving electrons and holes the same relaxation time.", "The undoped values hang on the gap, and the coefficient above all on the assumption that electrons and holes have the same relaxation time. At 600 and 900 K the two sets disagree even in its sign, so the bands alone don't settle it. At 600 K they hold only for a perfect crystal, since a real one's defects can outnumber so few carriers. At 300 K so few carriers cross the gap that they aren't given.", "The values without an axis are for grains of all orientations side by side. It can conduct under 5% as well along b as it does at best, so the coefficient there is of little use, and a few carriers of the other sign can set it."]}, "run_times": {"this_property": ["r²SCAN single point, 2 runs (10 atoms): 9 s (36 k-points) and 17 s (120 k-points) on 4 vCPUs (AMD EPYC 9R45).", "r²SCAN single point with band energies (10 atoms, 60 k-points, bands at 103 k-points): 14 s on 16 vCPUs (AMD EPYC).", "r²SCAN single point with band energies (10 atoms, 60 k-points, bands at 16 k-points): 17 s on 4 vCPUs (AMD EPYC 9R45).", "r²SCAN+SOC single point with band energies, 12 runs (10 atoms, 60 k-points): from 23 s (bands at 12 k-points) to 2.2 min (bands at 86 k-points) on 16 vCPUs, summing to 17 min.", "Gaussian-process model of a hybrid's correction to the bands, 3 runs: 1 to 2 s each on 4 vCPUs (AMD EPYC), summing to 5 s.", "HSE06+SOC single point with band energies, 5 runs (10 atoms, 36 k-points, bands at 6 k-points, light settings): 2.6 to 3.0 min each on 32 vCPUs (AMD EPYC), summing to 14 min.", "BoltzTraP2, band interpolation and Boltzmann transport, 3 runs (10 atoms, 18 bands): from 14 s to 17 s (both of those: 729 irreducible k-points) on 4 vCPUs (AMD EPYC), summing to 46 s.", "BoltzTraP2, band interpolation and search for valleys (10 atoms, 18 bands, 218 irreducible k-points): 3 s on 4 vCPUs (AMD EPYC).", "Together these used 12 vCPU-hours."]}}